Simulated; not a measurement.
{"formula": "Ti3Nb3Si4", "space_group": "Amm2", "property": "optical response and colour of a metal", "method": {"name": "r²SCAN", "program": "dft", "known_error": "In our tests on 21 metals, its reflectance near 633 nm missed the measured one by 4 percentage points in the median, but by 19 to 28 in copper, TiN and AuAl₂, and in an earlier test by 38 in VN."}, "notes": ["The spectrum is that of independent particles, without local fields or spin–orbit coupling. The free electrons' damping isn't calculated, but taken as 0.1 eV. The transitions between bands are smeared by 0.1 eV, and their lifetimes, which would smooth peaks and dips, are left out.", "A reflectance is a flat surface's at normal incidence, and the colour is that of its mirror reflection in daylight. They and ε are means over polarisations. The film is free-standing and has that mean ε, and the sunlight is AM1.5G. The sphere is far smaller than the wavelength, and a value for a range is a mean over photon energy.", "The lowest plasmon is taken as the first energy at which ε₁ rises through zero with an ε₂ under 2, or under 5 if that zero is sharp. The strongest peak of energy loss can lie far higher. Over 8 eV ε₁ often grazes zero, so the plasmon can be many eV wide, and another zero could have counted. Its energy hasn't been tested against measurement."], "structure": {"cell": {"a": 3.473, "b": 9.448, "c": 9.406}, "sites": [["Ti", "2a", 0, 0, 0], ["Ti", "4e", 0.5, 0.2499, 0.4203], ["Nb", "2a", 0, 0, 0.3428], ["Nb", "4d", 0, 0.1717, 0.6707], ["Si", "2b", 0.5, 0, 0.5448], ["Si", "2b", 0.5, 0, 0.8015], ["Si", "4e", 0.5, 0.1258, 0.1681]], "relaxed_in": "r²SCAN", "starting_structure": "a guess, made by putting other elements into another crystal's structure, and relaxing or resizing it with learned potentials"}, "values": {"unscreened_plasma_energy_of_free_electrons_eV": 2.87, "least_unscreened_plasma_energy_over_polarisations_eV": 2.3, "polarisation_of_plasmon_and_onset": "along a", "lowest_plasmon_eV": 19.43, "interband_onset_eV": null, "reflectance_percent": {"450 nm": 47, "550 nm": 48, "633 nm": 52, "650 nm": 53}, "permittivity_at_633_nm": {"ε1": 1.5, "ε2": 20}, "interband_ε2": {"0.5 eV": 37, "0.75 eV": 45, "1 eV": 41, "1.25 eV": 34, "1.5 eV": 30, "2 eV": 19, "3 eV": 17, "5 eV": 11}, "colour_CIELAB": {"L*": 75, "a*": 3, "b*": 2, "C*": 4}, "sunlight_absorbed_by_an_opaque_piece_percent": 45, "daylight_through_a_10_nm_film_percent": 26, "width_of_hyperbolic_range_eV": 0.0, "absorption_of_a_small_sphere_in_water_um2_per_um3": {"400 to 700 nm": 13, "700 to 1350 nm": 4.5}, "mean_interband_ε2_from_800_to_2500_nm": 38}, "ground_state": {"method": "r²SCAN", "program": "dft", "energy_above_hull_meV_per_atom": 0, "magnetic_order": "none"}, "notes_on_the_results": {"notes": ["The free electrons' plasma energy is 2.87 eV (3.7 along a, 2.3 along b and 2.4 along c). The plasmon is given for light polarised along a, where the crystal conducts best. That polarisation's ε₁ first rises through zero at 0.92 eV, but with an ε₂ of 32 that is too damped to count as a plasmon. The lowest zero that is sharp, or has little loss, is the plasmon at 19.43 eV.", "Up to 8 eV, the mean ε₂ of the transitions between bands has a local peak of 47 at 0.8 eV. For light polarised along a, the ε₂ of the transitions between bands is already over 1 at 0.3 eV, the lowest energy that is looked at, so no onset is given. A clear window, in which it stays under 1 just above the plasmon, is looked for only where the plasmon lies under 5 eV.", "At 633 nm, depending on the polarisation, it reflects 50% along a, 54% along b and 54% along c, a contrast of 4 points.", "The absorption of a small sphere of it in water has no strong, clear peak between 0.5 and 5 eV, but rises to 43 μm² per μm³ by 5 eV. The sphere's plasmon needs ε₁ near −3.5 and a small ε₂.", "From 4.79 eV to 5.77 eV, ε₁ is negative for one polarisation and positive for another, and that is the widest of several such stretches. But to count as hyperbolic it has to be larger in size than ε₂ in both, and no such range is 0.05 eV wide. Within that stretch it comes nearest at 5.16 eV, where ε is −1.0 + 12i along a, 0.63 + 10i along b and 0.91 + 9.8i along c."]}, "run_times": {"this_property": ["r²SCAN single point with independent-particle optics (10 atoms, 400 k-points, 200-point k-mesh for the optics, 124 bands, k·p interpolation between the k-points): 67 s on 4 vCPUs (AMD EPYC)."]}}